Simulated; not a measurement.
{"formula": "Mg8PtGe2", "space_group": "C2/m", "property": "optical response and colour of a metal", "method": {"name": "r²SCAN", "program": "dft", "known_error": "In our tests on 21 metals, its reflectance near 633 nm missed the measured one by 4 percentage points in the median, but by 19 to 28 in copper, TiN and AuAl₂, and in an earlier test by 38 in VN."}, "notes": ["The spectrum is that of independent particles, without local fields or spin–orbit coupling. The free electrons' damping isn't calculated, but taken as 0.1 eV. The transitions between bands are smeared by 0.1 eV, and their lifetimes, which would smooth peaks and dips, are left out.", "A reflectance is a flat surface's at normal incidence, and the colour is that of its mirror reflection in daylight. They and ε are means over polarisations. The film is free-standing and has that mean ε, and the sunlight is AM1.5G. The sphere is far smaller than the wavelength, and a value for a range is a mean over photon energy.", "The lowest plasmon is taken as the first energy at which ε₁ rises through zero with an ε₂ under 2, or under 5 if that zero is sharp. The strongest peak of energy loss can lie far higher. Over 8 eV ε₁ often grazes zero, so the plasmon can be many eV wide, and another zero could have counted. Its energy hasn't been tested against measurement."], "structure": {"cell": {"a": 15.855, "b": 4.461, "c": 6.631, "beta": 113.12}, "sites": [["Mg", "4i", 0.0915, 0, 0.4369], ["Mg", "4i", 0.1614, 0, 0.9432], ["Mg", "4i", 0.3114, 0, 0.719], ["Mg", "4i", 0.4728, 0, 0.1959], ["Pt", "2a", 0, 0, 0], ["Ge", "4i", 0.3208, 0, 0.3165]], "relaxed_in": "r²SCAN", "starting_structure": "a calculated one from the Alexandria database"}, "values": {"unscreened_plasma_energy_of_free_electrons_eV": 3.42, "least_unscreened_plasma_energy_over_polarisations_eV": 2.97, "polarisation_of_plasmon_and_onset": "in the direction in which the crystal conducts best", "lowest_plasmon_eV": 13.16, "interband_onset_eV": null, "reflectance_percent": {"450 nm": 67, "550 nm": 62, "633 nm": 59, "650 nm": 59}, "permittivity_at_633_nm": {"ε1": 2.7, "ε2": 29}, "interband_ε2": {"0.5 eV": 41, "0.75 eV": 28, "1 eV": 29, "1.25 eV": 40, "1.5 eV": 36, "2 eV": 29, "3 eV": 16, "5 eV": 4.3}, "colour_CIELAB": {"L*": 83, "a*": -1, "b*": -4, "C*": 4}, "sunlight_absorbed_by_an_opaque_piece_percent": 39, "daylight_through_a_10_nm_film_percent": 14, "width_of_hyperbolic_range_eV": 0.0, "absorption_of_a_small_sphere_in_water_um2_per_um3": {"400 to 700 nm": 10, "700 to 1350 nm": 3.6}, "mean_interband_ε2_from_800_to_2500_nm": 34}, "ground_state": {"method": "r²SCAN", "program": "dft", "energy_above_hull_meV_per_atom": 96, "magnetic_order": "none"}, "notes_on_the_results": {"notes": ["The free electrons' plasma energy is 3.42 eV (3.9 along b, 3.4 at 13° from a and 3.0 at 37° from c). The plasmon is given for light polarised in the direction in which the crystal conducts best. That polarisation's ε₁ first rises through zero at 0.93 eV, but with an ε₂ of 22 that is too damped to count as a plasmon. The lowest zero that is sharp, or has little loss, is the plasmon at 13.16 eV.", "Up to 8 eV, the mean ε₂ of the transitions between bands has a local peak of 41 at 1.3 eV. For light polarised in the direction in which the crystal conducts best, the ε₂ of the transitions between bands is already over 1 at 0.3 eV, the lowest energy that is looked at, so no onset is given. A clear window, in which it stays under 1 just above the plasmon, is looked for only where the plasmon lies under 5 eV.", "At 633 nm, by axis, ε is −6.4 + 26i nearly perpendicular to the bc plane, 3.3 + 34i at 4° from c and 11 + 27i along b. Depending on the polarisation, the reflectance runs from 54 to 62%, a contrast of 8 points.", "The absorption of a small sphere of it in water has no strong, clear peak between 0.5 and 5 eV, but rises to 99 μm² per μm³ by 5 eV. The sphere's plasmon needs ε₁ near −3.5 and a small ε₂.", "From 1.40 eV to 2.41 eV, ε₁ is negative for one polarisation and positive for another, and that is the widest of several such stretches. But to count as hyperbolic it has to be larger in size than ε₂ in both, and no such range is 0.05 eV wide. Within that stretch it comes nearest at 1.76 eV, where ε is −11 + 31i nearly perpendicular to the bc plane and 9.7 + 26i along b."]}, "run_times": {"this_property": ["r²SCAN single point with independent-particle optics (11 atoms, 336 k-points, 134 bands, k·p interpolation between the k-points): 34 s on 16 vCPUs (AMD EPYC)."]}}